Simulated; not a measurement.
{"formula": "CsRb2CoCl5", "space_group": "I4/mcm", "property": "electric field gradients and quadrupole couplings", "method": {"name": "r²SCAN+U+rVV10 (U = 2.3 eV on Co)", "program": "dft", "known_error": "In our tests on 74 crystals, none a known magnet or with a U, 83 quadrupole couplings lay typically 10% from the measured ones, but small ones can be far off, and in four salts with nearly degenerate d orbitals Fe's Mössbauer splittings were mostly 1.6 to 3 times too large."}, "notes": ["The gradients are for atoms at rest. Vzz is the tensor's principal value of largest size. A coupling is the size of eQVzz/h, for the isotope's tabulated quadrupole moment Q (Stone, IAEA, INDC(NDS)-0833, 2021). A site's number counts its element's sites in the structure's order.", "The gradients are those of the magnetic state, whose order, uneven filling of the orbitals or slight distortion can give a site a gradient or an asymmetry that the structure's symmetry forbids. Where it makes a site's atoms differ, the largest is given. An NQR line leaves out the hyperfine field of that order, which would split it.", "The remaining notes are on the crystal's structure and ground state.", "In our tests on five chlorides and bromides, the gap in r²SCAN with a U was up to 1.5 eV too narrow.", "r²SCAN+U+rVV10 can choose the wrong magnetic order, or give one to a crystal that really has none."], "caution": "The crystal's structure or ground state is in some doubt; see the notes after the results.", "values": {"sites": {"Cs": {"Vzz_1e21_V_per_m2": -4.12, "asymmetry": 0.0, "isotope": "133Cs", "quadrupole_coupling_size_MHz": 0.341, "highest_NQR_line_MHz": 0.073}, "Rb": {"Vzz_1e21_V_per_m2": -3.85, "asymmetry": 0.09, "isotope": "87Rb", "quadrupole_coupling_size_MHz": 12.4, "highest_NQR_line_MHz": 6.22}, "Co": {"Vzz_1e21_V_per_m2": -1.95, "asymmetry": 0.0, "isotope": "59Co", "quadrupole_coupling_size_MHz": 19.8, "highest_NQR_line_MHz": 4.25}, "Cl1": {"Vzz_1e21_V_per_m2": -0.191, "asymmetry": 0.0, "Vzz_axis": "along c (towards a neighbouring Cs)", "isotope": "35Cl", "quadrupole_coupling_size_MHz": 0.377, "highest_NQR_line_MHz": 0.188}, "Cl2": {"Vzz_1e21_V_per_m2": 8.41, "asymmetry": 0.05, "Vzz_axis": "towards a neighbouring Co", "isotope": "35Cl", "quadrupole_coupling_size_MHz": 16.6, "highest_NQR_line_MHz": 8.31}}}, "structure": {"cell": {"a": 8.762, "c": 14.239}, "sites": [["Cs", "4a", 0, 0, 0.25], ["Rb", "8h", 0.1616, 0.6616, 0], ["Co", "4b", 0, 0.5, 0.25], ["Cl", "4c", 0, 0, 0], ["Cl", "16l", 0.1434, 0.6434, 0.349]], "relaxed_in": "r²SCAN+U+rVV10 (U = 2.3 eV on Co)", "starting_structure": "a calculated one from the Alexandria database"}, "ground_state": {"method": "r²SCAN+U+rVV10", "program": "dft", "energy_above_hull_meV_per_atom": 0, "magnetic_order": "antiferromagnetic", "kind_of_order_is_decided_in_this_method": false}, "notes_on_the_results": {"notes": ["By Löwdin's projections, Cl1's p orbital along the axis of Vzz holds 1.88 electrons, and the two across it 1.92 each on average; Cl2's p orbital along the axis of Vzz holds 1.80 electrons, and the two across it 1.91 each on average. These counts move charge from anions to cations, so they compare only between sites with like neighbours, and to about 0.03 electron. In our tests an imbalance of under 0.2 electron followed the gradient poorly.", "The remaining notes are on the crystal's structure and ground state.", "The magnetic order is undecided, since the lowest states are too close to rank with confidence.", "The gap depends on the order: in r²SCAN+U+rVV10 and on the same k-points, another state, with a net moment of 3.0 μB per formula unit, has a gap that is 0.11 eV narrower.", "The electrons with a U may settle in several states, and this is the lowest that a search found in this cell."]}, "run_times": {"this_property": ["r²SCAN+U+rVV10 single point with electric field gradients (18 atoms, 75 k-points, spin-polarised): 31 s on 16 vCPUs (Intel Xeon).", "r²SCAN+U+rVV10 single point (18 atoms, 75 k-points, spin-polarised): 46 s on 16 vCPUs (Intel Xeon).", "Together these used 21 vCPU-minutes."]}}